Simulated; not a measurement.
{"formula": "ScTaPt2Sn2", "space_group": "Pmn2_1", "property": "band gap", "method": {"name": "HSE06, without phonons or spin–orbit coupling, but for the values that name the coupling", "program": "dft", "known_error": "In our tests on nine compounds of Pd, Pt or Ir without moments, none an oxide, fluoride or chloride, HSE06 missed the measured gap by 0.3 eV on average, either way."}, "notes": ["The change that spin–orbit coupling makes to the gap is from HSE06 made self-consistent with it.", "Coordinates of k are in the reciprocal axes of the conventional cell."], "caution": "The crystal's structure or ground state is in some doubt; see the notes after the results.", "structure": {"cell": {"a": 4.445, "b": 8.907, "c": 6.295}, "sites": [["Sc", "2a", 0, 0.1225, 0], ["Ta", "2a", 0, 0.6249, 0.0096], ["Pt", "2a", 0, 0.386, 0.2687], ["Pt", "2a", 0, 0.8635, 0.243], ["Sn", "2a", 0, 0.1218, 0.4953], ["Sn", "2a", 0, 0.6303, 0.5165]], "relaxed_in": "r²SCAN", "starting_structure": "a calculated one from the Open Quantum Materials Database"}, "values": {"band_gap_eV": 1.02, "gap_type": "indirect", "valence_top_at": "zone-boundary point k = (0, 0.5, 0)", "conduction_bottom_at": "zone-boundary point k = (0.5, 0, 0)", "least_direct_gap_eV": 1.17, "least_direct_gap_at": "Γ", "band_gap_with_spin_orbit_eV": 0.96, "least_direct_gap_with_spin_orbit_eV": 1.12}, "ground_state": {"method": "r²SCAN", "program": "dft", "energy_above_hull_meV_per_atom": 14, "band_gap_eV": 0.79, "band_gap_with_spin_orbit_eV": 0.71, "magnetic_order": "none"}, "notes_on_the_results": {"notes": ["The remaining notes are on the crystal's structure and ground state.", "The crystal lies 14 meV per atom above another structure of this formula, one from our own calculations in space group I-42d."]}, "run_times": {"this_property": ["HSE06 single point with band energies, 2 runs (12 atoms): 22 s (18 k-points, bands at 3 k-points) and 56 s (90 k-points, bands at 2 k-points) on 16 vCPUs (AMD EPYC).", "HSE06+SOC single point with band energies (12 atoms, 18 k-points, bands at 3 k-points): 99 s on 32 vCPUs (AMD EPYC).", "Together these used 74 vCPU-minutes."]}}